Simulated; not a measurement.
{"formula": "MgZn2S3", "space_group": "Imm2", "property": "point defect", "of": {"defect": "Eu on Zn's site"}, "method": {"name": "r²SCAN supercell at one k-point, searched from several starting structures in PBEsol, corrected for its size, and set against HSE06's band edges", "program": "VASP 6.6.1, with our DFT code for the band edges and the permittivity, and pydefect 0.10.1 for the correction", "known_error": "Levels of a 4f shell weren't checked against measurement, but in r²SCAN Eu's lay 1.1 and 2.9 eV nearer the valence band, in two crystals, than an empirical model of spectra puts them; formation energies were 0.5 eV off for Schottky and Frenkel pairs, nearly all in halides, and a like calculation of neutral oxygen vacancies was 0.8 eV off."}, "notes": ["Charges from +3 to −1 were calculated, in a supercell of 48 atoms whose images lie 9.5 Å apart. There, at one mean-value k-point, away from Γ, VASP relaxed 18 defect structures with PBEsol, and then, with r²SCAN, the best at each charge that the defect held. A relaxation stops, often at its first step in the second functional, once it is predicted to gain under 4 meV more in the first or 8 meV in the second, and that gain is counted. One that runs out of steps may have up to 50 meV left. The size correction (after Kumagai and Oba) uses a static permittivity of 7.7 to 7.9 by axis.", "Where Eu has a partly filled d or f shell, its levels are less sure, since r²SCAN misplaces such a shell. Spin–orbit coupling is left out, though it is strong in the f shell of Eu.", "Each charge's spin was set by Hund's rule. Only the nearest neighbours are listed, so longer bonds may be left out. HSE06 often makes so wide a gap too narrow, by a few tenths of an eV or, in the widest, by over 2 eV, so levels may lie further from one edge or both than is given, and one just inside the true gap may be missed. The edges' error also passes into the formation energies of charged states, and of those with a shallow or localised carrier.", "The remaining notes are on the crystal's structure and ground state.", "The gap in r²SCAN is typically 20 to 30% too narrow, by our tests."], "caution": "Some of these results are doubtful; see the notes after them.", "values": {"host_band_gap_eV": 3.69, "stable_charges": [1, 0], "transition_levels": [{"charges": "+1/0", "above_valence_band_eV": 1.08, "below_conduction_band_eV": 2.62}], "formation_energy_with_fermi_level_at_valence_band_top_eV": {"+1": 0.53, "0": 1.61, "-1": 5.87}, "formation_energy_with_fermi_level_in_mid_gap_eV": 1.61, "growth_for_these_energies": {"favours_the_defect": "most", "chemical_potentials_from_elements_at_0_K_eV": {"Eu": -4.22, "Zn": -1.28}, "in_equilibrium_with": ["the phases into which the crystal would decompose, in its place", "solid ZnS from the Materials Project", "solid EuS from the Materials Project"]}, "unpaired_electrons": {"+1": 6, "0": 7}, "capture_of_a_carrier": {"charge_before": 1, "captures": "electron", "zero_phonon_line_eV": 2.62, "relaxation_energy_eV": 0.24, "mean_phonon_energy_meV": 37, "huang_rhys_factor": 6.5, "classical_barrier_to_nonradiative_capture_eV": 5.82, "emission_peak_if_radiative_eV": 2.37, "emission_width_at_300_K_eV": 0.28}}, "structure": {"cell": {"a": 3.869, "b": 11.63, "c": 5.489}, "sites": [["Mg", "2a", 0, 0, 0], ["Zn", "4d", 0, 0.3315, 0.001], ["S", "2b", 0, 0.5, 0.2335], ["S", "4d", 0, 0.1716, 0.2585]], "relaxed_in": "r²SCAN", "starting_structure": "a calculated one from the Alexandria database"}, "ground_state": {"method": "r²SCAN", "program": "our DFT code", "energy_above_hull_meV_per_atom": 21, "magnetic_order": "none"}, "notes_on_the_results": {"notes": ["Aligned by the mean electrostatic potential, HSE06's valence-band top lies 0.46 eV below r²SCAN's, and its conduction-band bottom 0.14 eV above r²SCAN's, whose gap is 3.09 eV with the supercell's settings. Unless it is said below, a deep level stays put while those edges move, so its depth changes by that edge's shift.", "At a charge of +1, with six unpaired electrons and 96% of the atoms' spin on one Eu, it has 4 S at 2.66 Å, where Zn had 4 S at 2.34 Å. At a charge of 0, with seven unpaired electrons and 99% of the atoms' spin on one Eu, it has 4 S at 2.72 Å, where Zn had 4 S at 2.34 Å.", "These energies put the crystal 21 meV per atom above its competing phases of other formulas, which is within the functional's error, so it is taken as level with them, which narrows the chemical potentials' range or fixes them.", "At a charge of +1 the defect can capture an electron from the conduction-band bottom, which frees 2.62 eV. The atoms then move, by 1.6 amu^½ Å in mass-weighted distance, and give 0.24 eV to phonons, so the emission peaks at 2.37 eV. Of that relaxation, 0.14 eV is the correction for the cell's size, mostly for the ions' polarisation beyond it. The motion and its forces are only those within the cell. By the forces that set off that motion, the phonons' mean energy is 37 meV, and so the Huang–Rhys factor is 6.5. That makes the band 0.22 eV wide at half its height in the cold, and 0.28 eV at 300 K. The two states' parabolas cross 5.8 eV up, which is the classical barrier to capture without light. Any error in HSE06's gap passes into these energies. Stiff modes rule the phonons' mean energy, so the Huang–Rhys factor is a lower bound. This isn't the light of a transition within Eu's own d or f shells, which wasn't calculated. In our tests in GaN, this method's emission peaks were 0.15 to 0.9 eV too low.", "Another form of this crystal is 4 meV per atom lower, so this one may be unstable to a distortion that this supercell can't hold."]}, "run_times": {"this_property": ["Our DFT code, r²SCAN single point (6 atoms, 72 k-points): 8 s on 4 vCPUs (AMD EPYC).", "Our DFT code, HSE06 single point (6 atoms, 48 k-points): 18 s on 16 vCPUs (AMD EPYC).", "Our DFT code, r²SCAN single point with band energies (6 atoms, 144 k-points, bands at 4 k-points): 8 s on 4 vCPUs (AMD EPYC).", "Our DFT code, r²SCAN DFPT Γ-point phonons, permittivity and Born charges with their ground state (6 atoms, 72 k-points, further k-points of its own for the field's response): 30 s on 4 vCPUs (AMD EPYC).", "pydefect, finite-size charge corrections, 19 runs: 1 to 3 s each on 4 vCPUs, summing to 39 s.", "Its runs, timed or not, include those on the perfect crystal, and any on an element, but not those behind its hull of competing phases."]}}